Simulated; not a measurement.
{"formula": "YInTe2", "space_group": "Amm2", "property": "band gap", "method": {"name": "HSE06, without phonons or spin–orbit coupling, but for the values that name the coupling", "program": "dft", "known_error": "In our tests on 27 semiconductors to which it gave under 1 eV, HSE06 missed the measured gap by 0.2 eV on average."}, "notes": ["HSE06's band edges were sought on its k-mesh, at points where the ground state's bands lie at or near their edges, and where its own levels pointed to a narrower gap. So a place that symmetry doesn't fix is usually taken from those bands, and is only rough.", "The change that spin–orbit coupling makes to the gap is from HSE06 made self-consistent with it.", "In our tests on 16 gaps under 4 eV, HSE06 with the coupling was 0.2 eV narrower than measured on average, and it can be 1 eV narrower in an ionic crystal.", "Coordinates of k are in the reciprocal axes of the conventional cell.", "The remaining notes are on the crystal's structure and ground state.", "The ground state's two gaps alone don't show whether spin–orbit coupling has inverted the bands."], "caution": "Some of these results are doubtful; see the notes after them.", "structure": {"cell": {"a": 4.494, "b": 4.295, "c": 11.829}, "sites": [["Y", "2a", 0, 0, 0], ["In", "2b", 0.5, 0, 0.19], ["Te", "2a", 0, 0, 0.7074], ["Te", "2b", 0.5, 0, 0.4301]], "relaxed_in": "r²SCAN+rVV10", "starting_structure": "a calculated one from the Alexandria database"}, "values": {"band_gap_eV": 0.31, "gap_type": "indirect", "valence_top_at": "near k = (0.5, 0, 0.33)", "conduction_bottom_at": "zone-boundary point k = (0, 0.5, 0.5)", "least_direct_gap_eV": 0.41, "least_direct_gap_at": "near k = (0, 0.46, 0)", "band_gap_with_spin_orbit_eV": 0.24, "least_direct_gap_with_spin_orbit_eV": 0.27}, "ground_state": {"method": "r²SCAN+rVV10", "program": "dft", "energy_above_hull_meV_per_atom": 38, "band_gap_eV": 0.14, "band_gap_with_spin_orbit_eV": 0.09, "magnetic_order": "none"}, "notes_on_the_results": {"notes": ["In so narrow a gap the coupling may have inverted the bands, which this calculation doesn't check.", "The remaining notes are on the crystal's structure and ground state.", "Another structure of this formula, one built by analogy with a form of TlYTe₂, in space group R-3m, lies 19 meV per atom below the crystal."]}, "run_times": {"this_property": ["HSE06 single point with band energies, 3 runs (4 atoms, 144 k-points): from 12 s (bands at 13 k-points) to 30 s (bands at 12 k-points) on 16 vCPUs, summing to 64 s.", "HSE06+SOC single point with band energies, 4 runs (4 atoms, 144 k-points): from 84 s (bands at 12 k-points) to 5.8 min (bands at 13 k-points) on 16 vCPUs, summing to 14 min.", "Together these used 4.0 vCPU-hours."]}}